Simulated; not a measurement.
{"formula": "K3La3HfTe8", "space_group": "R-3m", "property": "relaxed structure and formation energy", "method": {"name": "r²SCAN+rVV10", "program": "dft"}, "notes": ["A learned potential took the relaxation's first steps, and DFT finished it. No distortion of lower symmetry was looked for, except any that an order of spins or orbitals brings, so the crystal may be unstable against one.", "The values with spin–orbit coupling rest on a further run, with no atom moved. All the others leave it out.", "The hull is built from a list of measured and predicted phases of these elements, in the same method. Most of those were relaxed by a learned potential and then loosely by DFT, which in a few left the potential's cell as it was.", "In our tests the cohesive energies of 22 transition metals missed by 0.4 eV per atom on average, and a compound carries its elements' errors in proportion.", "A label such as Te1 counts that element's sites, in the structure's order.", "The formation energy is relative to bcc K, double hcp La, hcp Hf and trigonal Te.", "Our list of phases has no other structure of this formula, so none was compared.", "The gap in r²SCAN+rVV10 is typically 20 to 30% too narrow, by our tests.", "With spin–orbit coupling a gap in r²SCAN+rVV10 is usually too narrow, so it needn't be nearer the real one than the gap without."], "values": {"formation_energy_eV_per_atom": -1.547, "energy_above_hull_meV_per_atom": 45, "cohesive_energy_eV_per_atom": 4.36, "band_gap_eV": 1.43, "gap_is_direct": true, "least_direct_gap_eV": 1.43, "density_g_per_cm3": 4.87, "volume_Å3_per_atom": 39.39, "magnetic_order": "none", "formation_energy_with_spin_orbit_eV_per_atom": -1.541, "band_gap_with_spin_orbit_eV": 1.16, "least_direct_gap_with_spin_orbit_eV": 1.16, "dimensions_of_bonding": 3, "is_polar": false, "nearest_neighbours_Å": {"Hf–Te": 2.94, "La–Te": 3.21, "K–Te": 3.48}, "neighbours": {"K": "6 Te (2 at 3.48 and 4 at 3.50 Å) [KTe₆ octahedron, angles 73 to 107°]", "La": "6 Te (2 at 3.21 and 4 at 3.23 Å) [LaTe₆ octahedron, angles 80 to 100°]", "Hf": "6 Te at 2.94 Å [HfTe₆ octahedron]", "Te1": "3 La at 3.21 Å and 3 K at 3.48 Å", "Te2": "1 Hf at 2.94 Å, 2 La at 3.23 Å and 2 K at 3.50 Å"}, "lowest_mixture_of_other_formulas": [{"formula": "KLaTe2", "space_group": "R-3m", "share_of_atoms": 0.8, "formation_energy_eV_per_atom": -1.745, "structure_is_from": "the Materials Project"}, {"formula": "HfTe2", "space_group": "P-3m1", "share_of_atoms": 0.2, "formation_energy_eV_per_atom": -0.981, "structure_is_from": "the Materials Project"}], "energy_above_that_mixture_meV_per_atom": 45}, "structure": {"cell": {"a": 9.109, "c": 24.67}, "sites": [["K", "9d", 0.5, 0, 0.5], ["La", "9e", 0.5, 0, 0], ["Hf", "3a", 0, 0, 0], ["Te", "6c", 0, 0, 0.259], ["Te", "18h", 0.1526, 0.8474, 0.0686]], "relaxed_in": "r²SCAN+rVV10", "before_relaxation": {"source": "a calculated one from the Alexandria database", "space_group": "R-3m", "cell": {"a": 9.16, "c": 25.205}, "sites": [["K", "9d", 0.5, 0, 0.5], ["La", "9e", 0.5, 0, 0], ["Hf", "3a", 0, 0, 0], ["Te", "6c", 0, 0, 0.2605], ["Te", "18h", 0.1524, 0.8476, 0.0671]]}}, "notes_on_the_results": {"notes": ["Through its 6 Te, La shares edges with 4 La and 2 Hf. Through its 6 Te, Hf shares edges with 6 La. That count leaves out K.", "No moments survive from a start with parallel spins.", "The band gap is direct, at Γ."], "on_the_method": {"known_error": "On compounds with a large volume per atom in our tests, it missed measured formation enthalpies by 0.06 eV per atom and volumes by 1.7% on average. Its competing phases and elements may have used any of our builds. Put on one zero, their energies agreed within 0.13 meV per atom in nine of ten, but about one magnetic run in fifty ended in another state."}}, "run_times": {"relaxation_and_ground_state": ["The learned potential PET-MAD, first guess at the structure, which DFT may not use (15 atoms): 17 s on 4 vCPUs (AMD EPYC).", "r²SCAN+rVV10 single point, 2 runs (15 atoms, 16 k-points): 19 s and 33 s (spin-polarised) on 4 vCPUs (Intel Xeon).", "r²SCAN+rVV10 relaxation (15 atoms, 16 k-points, 6 steps): 40 s on 4 vCPUs (Intel Xeon).", "r²SCAN+rVV10 relaxation (15 atoms, 4×4×4 k-mesh, 2 steps): 14 s on 16 vCPUs (Intel Xeon).", "r²SCAN+rVV10 single point with band energies (15 atoms, 16 k-points, bands at 26 k-points): 9 s on 16 vCPUs (Intel Xeon).", "r²SCAN+rVV10 single point with band energies (15 atoms, 16 k-points, bands at 3 k-points): 22 s on 4 vCPUs (Intel Xeon).", "r²SCAN+rVV10+SOC single point with band energies, 2 runs (15 atoms, 16 k-points): 17 s (bands at 7 k-points) and 46 s (with a search for the band edges over many further k-points) on 16 vCPUs (Intel Xeon).", "Together these used 32 vCPU-minutes."]}}